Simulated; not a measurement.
{"film": "amorphous GeO₂", "guest": "Ge", "method": "Plane-wave PAW DFT in our DFT code, at Γ, in fixed periodic cells with one added atom of the guest. Many starts were proposed by a learned potential, and r²SCAN found every structure here, with a cutoff of 330 eV, coarse grids and a held total spin. Energies are single points at those structures, with a free spin and the program's search for lower electronic states, in r²SCAN, r²SCAN+rVV10 and PBEsol at 570 eV, and in HSE06 and DD-PBE0 at 510 eV. (The cutoffs are smooth, and the program's warnings quote their upper ends, 10% higher.) Another method may prefer another site, spin or path than r²SCAN's. DD-PBE0 is PBE0 with 1/ε∞ of exact exchange, here 0.4. A full shell with a wide gap was tested for a magnetic state only in r²SCAN. There is no spin–orbit coupling, and no thermal or zero-point term. A cell's highest filled and lowest empty Kohn–Sham levels are given where they lie at the guest, shifted for its images, which can put them outside the gap.", "cells": "The film is modelled by 6 periodic cells, with no surface, which were chosen from 11 for a low energy and a wide gap. First the learned potential PET-MAD-S 1.6 quenched them from the melt at a median rate of about 60 K/ps, with springs to keep hot anions from pairing. r²SCAN, in an earlier build of our DFT code, then aged each by keeping whichever of over 100 local disturbances lowered it, and r²SCAN+rVV10 relaxed it to zero stress. This record uses 2 of them.", "check_against_measurements": "We found no measured energy of solution or charge level to check these against. Ten ions' bonds in silica, two silicate glasses and As₂Se₃ were a mean of 3.7% from those in X-ray absorption, and mostly too long, which missed our mark of 3%. The measured ions have compensating charges nearby, which these lack, and six are in a glass of another composition.", "known_errors": "Cells scatter by a median 0.14 eV, and in 10 trials another seed's first search moved the stablest energy by a mean of 0.15 eV (each about 6% of a typical one), and at worst by 0.65 eV. In cells four times as large, 9 energies at charge +1 moved by a mean of 0.02 eV (about 1%), 16 at +2 by 0.10 eV (2%), and 10 at higher charges by 0.25 eV (5%), and at worst by 0.53 eV. About a tenth of charged sites have a potential that is centred away from the guest, and can be further off. VASP's r²SCAN, at the same structures, differed from 21 energies of solution by a mean of 0.04 eV (1.5%). A search twice as hard found a site over 0.1 eV lower for 16 of 81 charges, and ended that much higher for 3. Real films have rarer and deeper sites, and other defects, than a few small cells do, and their density may differ.", "film_alone": {"atoms_in_a_cell": {"Ge": 36, "O": 72}, "density_g_per_cm3": 3.45, "r²SCAN_permittivity_at_Γ_as_a_median_of_three_cells": {"static": 5.12, "optical": 2.5}, "gap_at_Γ_eV": {"r²SCAN": 4.08, "r²SCAN+rVV10": 4.04, "PBEsol": 3.39, "HSE06": 5.33, "DD-PBE0": 7.73}}, "definitions": "An energy of solution is that of moving one atom from its own crystal (diamond-type Ge, relaxed in each semilocal method on a dense mesh), or from the vacuum, to the lowest site found in a cell. Any electrons go to or from the middle of that method's gap. A real contact sets another Fermi level, and each eV higher adds the charge × 1 eV, so a negative energy needn't mean that the metal dissolves. A charge is the whole cell's, and needn't be the guest's oxidation state. Its images are corrected by Kumagai and Oba's scheme. Charges from 0 to +3 were tried. A learned potential relaxed over 100 starts in a cell, in its voids and its bonds, and at each charge r²SCAN relaxed the lowest few and some others. The guest replaces no atom, so a slow reaction with the film could end lower. A charge has values only if r²SCAN leaves no loose electron, hole or spin in the film in at least half of the cells, though the film's own bonds may take up or give a pair of electrons. A level under 0 or over the gap lies in a band. Two of the film's atoms count as bonded up to 0.33 Å over their covalent radii's sum, unless both are Si, Ge, B or P and they share two or more N, O or C neighbours. A bond is listed as broken or made only if their distance also changes by over 0.5 Å, and a metal's contacts with metals, Si or Ge aren't listed.", "stablest_charge_at_mid-gap": {"r²SCAN": "0", "r²SCAN+rVV10": "0", "PBEsol": "+2", "HSE06": "+2", "DD-PBE0": "+2"}, "its_mean_energy_of_solution_eV": {"from_its_crystal": {"PBEsol": -0.37}, "from_the_free_atom": {"r²SCAN": -3.98, "r²SCAN+rVV10": -4.27, "PBEsol": -4.52, "HSE06": -4.07, "DD-PBE0": -4.29}}, "references'_moments_μB": {"the_free_atom": 2.0}, "mean_charge_levels_over_the_valence_edge_eV": {"r²SCAN": {"+3/+2": -0.34, "+2/0": 1.96}, "r²SCAN+rVV10": {"+3/+2": -0.35, "+2/0": 1.96}, "PBEsol": {"+3/+2": -0.65, "+2/0": 1.78}, "HSE06": {"+3/+2": 0.44, "+2/0": 2.88}, "DD-PBE0": {"+3/+2": 1.8, "+2/0": 4.3}}, "methods_agree_on": {"the_stablest_charge": false, "the_sign_from_its_crystal": true, "the_sign_from_the_free_atom": true}, "by_charge": {"0": {"mean_from_the_free_atom_eV": {"r²SCAN": -3.98, "r²SCAN+rVV10": -4.27, "PBEsol": -4.36, "HSE06": -3.63, "DD-PBE0": -3.42}, "r²SCAN_lowest_sites": {"cell 1": {"film's_bonds_changed": {"broken": {"Ge–O": 1}}, "neighbours_Å": "O 1.78, O 2.06, O 2.08", "guest's_Bader_charge_e": 1.41, "cell's_moment_μB": 0, "highest_filled_level": {"over_the_film's_valence_edge_eV": 1.56, "share_on_the_guest": 0.1}, "atoms_within_3.6_Å_of_the_guest_xyz": "O -0.10 1.26 -1.26; O 1.96 0.35 0.53; O 1.07 -1.35 -1.17; Ge 2.66 -1.50 -0.03; O 0.45 -1.85 2.59; Ge 0.55 1.47 -2.83; O -3.12 0.53 -1.32; O -2.76 -1.95 0.59; Ge 2.80 0.98 1.93; Ge 1.23 -1.55 -2.94"}, "cell 2": {"film's_bonds_changed": {"broken": {"Ge–O": 1}}, "neighbours_Å": "O 1.80, O 2.00, O 2.02", "guest's_Bader_charge_e": 1.41, "cell's_moment_μB": 0, "highest_filled_level": {"over_the_film's_valence_edge_eV": 1.53, "share_on_the_guest": 0.27}, "atoms_within_3.6_Å_of_the_guest_xyz": "O 0.58 1.38 1.00; O 1.41 0.27 -1.40; O -0.92 1.20 -1.34; O -2.86 0.10 1.12; Ge 0.58 1.56 -2.70; Ge 0.46 3.10 1.14; Ge -1.74 2.70 -0.93; Ge 3.09 -0.21 -1.52; O -1.96 -2.55 1.34"}}}, "+1": {"mean_from_its_crystal_eV": {"r²SCAN": 0.44, "r²SCAN+rVV10": 0.32, "PBEsol": 0.36}, "mean_from_the_free_atom_eV": {"r²SCAN": -3.43, "r²SCAN+rVV10": -3.74, "PBEsol": -3.79, "HSE06": -3.36, "DD-PBE0": -3.39}, "r²SCAN_lowest_sites": {"cell 1": {"from_its_crystal_eV": 0.43, "charge_correction_in_that_eV": 0.32, "film's_bonds_changed": {"broken": {"Ge–O": 1}}, "neighbours_Å": "O 1.74, O 2.22, O 2.24", "guest's_Bader_charge_e": 1.43, "cell's_moment_μB": 1.0, "guest's_Hirshfeld_moment_μB": 0.01, "highest_filled_level": {"over_the_film's_valence_edge_eV": 0.28, "share_on_the_guest": 0.03}, "lowest_empty_level": {"over_the_film's_valence_edge_eV": 1.98, "share_on_the_guest": 0.01}, "atoms_within_3.6_Å_of_the_guest_xyz": "O 0.13 1.23 -1.23; O 1.21 -1.40 -1.23; O 2.15 0.12 0.63; Ge 2.74 -1.40 -0.23; O -2.85 0.45 -1.30; Ge 0.72 1.45 -2.85; O 0.65 -1.94 2.61; O -2.58 -2.02 0.57"}, "cell 2": {"from_its_crystal_eV": 0.46, "charge_correction_in_that_eV": 0.34, "film's_bonds_changed": {"broken": {"Ge–O": 2}}, "neighbours_Å": "O 1.74, O 1.83, O 1.83", "guest's_Bader_charge_e": 1.89, "cell's_moment_μB": 1.0, "guest's_Hirshfeld_moment_μB": 0.57, "highest_filled_level": {"over_the_film's_valence_edge_eV": 0.03, "share_on_the_guest": 0.31}, "lowest_empty_level": {"over_the_film's_valence_edge_eV": 1.61, "share_on_the_guest": 0.52}, "atoms_within_3.6_Å_of_the_guest_xyz": "O 0.59 1.13 1.17; O -0.99 0.95 -1.21; O 1.32 -0.10 -1.27; O -2.83 -0.13 1.24; Ge 0.65 1.39 -2.70; Ge -1.82 2.49 -0.79; Ge 0.43 2.89 1.34; Ge 3.06 -0.52 -1.35; O 1.17 2.78 -1.67; O -0.76 3.44 0.21"}}}, "+2": {"mean_from_its_crystal_eV": {"r²SCAN": 0.06, "r²SCAN+rVV10": -0.11, "PBEsol": -0.37}, "mean_from_the_free_atom_eV": {"r²SCAN": -3.82, "r²SCAN+rVV10": -4.16, "PBEsol": -4.52, "HSE06": -4.07, "DD-PBE0": -4.29}, "r²SCAN_lowest_sites": {"cell 1": {"from_its_crystal_eV": 0.26, "charge_correction_in_that_eV": 1.16, "film's_bonds_changed": {"made": {"Ge–O": 1}}, "neighbours_Å": "O 1.99, O 2.07, O 2.10", "guest's_Bader_charge_e": 1.46, "cell's_moment_μB": 0, "highest_filled_level": {"over_the_film's_valence_edge_eV": -0.93, "share_on_the_guest": 0.35}, "atoms_within_3.6_Å_of_the_guest_xyz": "O 0.04 1.77 0.91; O -0.51 -0.30 1.99; O 2.03 -0.46 0.34; O 0.68 -2.22 -1.00; O 0.89 2.10 -1.57; Ge -0.94 1.45 2.51; Ge 2.32 -2.12 -0.40; Ge 0.52 3.13 -0.21"}, "cell 2": {"from_its_crystal_eV": -0.14, "charge_correction_in_that_eV": 1.05, "film's_bonds_changed": {"made": {"Ge–O": 1}}, "neighbours_Å": "O 1.93, O 2.04, O 2.21", "guest's_Bader_charge_e": 1.43, "cell's_moment_μB": 0, "atoms_within_3.6_Å_of_the_guest_xyz": "O -1.11 1.30 -0.88; O -0.74 0.58 1.81; O 1.68 1.44 0.03; O -0.45 -0.49 -2.80; O 0.19 -1.93 2.22; O 2.24 -0.43 -1.99; Ge -1.28 1.02 -2.69; Ge -0.60 -0.69 3.15; Ge 2.82 1.07 -1.35; Ge -0.95 2.33 2.24; Ge 1.26 3.22 0.26"}}}, "+3": {"mean_from_its_crystal_eV": {"r²SCAN": 2.44, "r²SCAN+rVV10": 2.26, "PBEsol": 1.98}, "mean_from_the_free_atom_eV": {"r²SCAN": -1.43, "r²SCAN+rVV10": -1.8, "PBEsol": -2.17, "HSE06": -1.84, "DD-PBE0": -2.23}, "r²SCAN_lowest_sites": {"cell 1": {"from_its_crystal_eV": 2.67, "charge_correction_in_that_eV": 2.48, "film's_bonds_changed": {"made": {"Ge–O": 1}}, "neighbours_Å": "O 1.89, O 1.90, O 1.92, O 2.08", "guest's_Bader_charge_e": 1.94, "cell's_moment_μB": 1.0, "guest's_Hirshfeld_moment_μB": 0.49, "highest_filled_level": {"over_the_film's_valence_edge_eV": -1.22, "share_on_the_guest": 0.39}, "lowest_empty_level": {"over_the_film's_valence_edge_eV": 0.16, "share_on_the_guest": 0.41}, "atoms_within_3.6_Å_of_the_guest_xyz": "O 1.82 -0.41 0.29; O -0.82 -0.35 1.68; O -0.13 1.75 0.78; O 0.33 -1.73 -1.10; O 0.55 2.08 -1.72; Ge 2.05 -2.04 -0.62; Ge -1.26 1.50 2.30; Ge 0.25 3.16 -0.39; Ge 3.30 0.57 0.84; Ge -0.80 -1.22 3.27"}, "cell 2": {"from_its_crystal_eV": 2.22, "charge_correction_in_that_eV": 2.2, "film's_bonds_changed": {"broken": {"Ge–O": 1}, "made": {"Ge–O": 1}}, "neighbours_Å": "O 1.75, O 1.94, O 1.95, O 2.43", "guest's_Bader_charge_e": 1.9, "cell's_moment_μB": 1.0, "guest's_Hirshfeld_moment_μB": 0.51, "highest_filled_level": {"over_the_film's_valence_edge_eV": -1.49, "share_on_the_guest": 0.36}, "lowest_empty_level": {"over_the_film's_valence_edge_eV": -0.03, "share_on_the_guest": 0.45}, "atoms_within_3.6_Å_of_the_guest_xyz": "O -1.23 0.79 -0.97; O 1.44 1.30 0.01; O -0.82 0.44 1.72; O 1.46 -0.47 -1.89; O 0.07 -2.00 2.02; Ge 2.49 0.90 -1.49; Ge -1.60 0.70 -2.75; Ge -0.78 -0.89 3.06; Ge -1.17 2.18 2.16; Ge 1.00 3.15 0.22; O -0.92 -0.81 -3.26; O 0.36 2.97 1.84"}}}}, "doubts": ["Some of these results are doubtful; see the notes after them."], "notes_on_the_results": {"doubts": ["No lower charge than the stablest was tried."]}, "run_times": ["the guest's starting places, by geometry alone, 2 runs: 9 to 11 s each on 4 vCPUs (AMD EPYC 9755).", "relaxations with a learned potential, and not DFT, 16 runs (109 atoms): 5 to 19 s each on one shared H100.", "relaxations at each charge, in r²SCAN at the searches' cutoff, in our DFT code, 2 runs (109 atoms): 102 to 106 s each on one H100.", "single points in r²SCAN, then r²SCAN+rVV10, then PBEsol, with the search for lower states, in our DFT code, 10 runs (108 to 109 atoms): 54 to 582 s each on 8 vCPUs (AMD EPYC, AMD EPYC 9755).", "single points in HSE06, then DD-PBE0, with the search for lower states, in our DFT code, 2 runs (108 atoms): 15 s each on one H200.", "single points in HSE06, then DD-PBE0, with the search for lower states, in our DFT code, 8 runs (109 atoms): 15 to 40 s each on one H100.", "relaxations of the film with the guest taken out, in r²SCAN at the searches' cutoff, in our DFT code, 2 runs (108 atoms): 479 to 612 s each on 4 vCPUs (AMD EPYC 9755).", "single points in r²SCAN, with the search for lower states, in our DFT code (108 atoms): 132 s on 8 vCPUs (AMD EPYC 9755).", "the free atom in r²SCAN, in our DFT code (1 atoms): 193 s on 8 vCPUs (AMD EPYC).", "the free atom in r²SCAN+rVV10, in our DFT code (1 atoms): 156 s on 8 vCPUs (AMD EPYC).", "the free atom in PBEsol, in our DFT code (1 atoms): 48 s on 8 vCPUs (AMD EPYC).", "the free atom in HSE06, in our DFT code (1 atoms): 116 s on 8 vCPUs (AMD EPYC).", "the free atom in DD-PBE0, in our DFT code (1 atoms): 97 s on 8 vCPUs (AMD EPYC 9755).", "the guest's own crystal, relaxed in r²SCAN, in our DFT code (2 atoms): 9 s on 8 vCPUs (AMD EPYC).", "the guest's own crystal, relaxed in r²SCAN+rVV10, in our DFT code (2 atoms): 16 s on 8 vCPUs (AMD EPYC).", "the guest's own crystal, relaxed in PBEsol, in our DFT code (2 atoms): 8 s on 8 vCPUs (AMD EPYC)."]}